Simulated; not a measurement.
{"formula": "Ca2Rh2As", "space_group": "C2/c", "property": "plasma frequency and Fermi velocity", "method": {"name": "r²SCAN", "program": "The DFT code and BoltzTraP2 26.3.1", "known_error": "In our tests on 28 metals, its plasma frequencies missed the measured ones by 13% in the median and were mostly too high, most of all in the magnets Fe and FeSn, at 1.7 and 2.6 times the measured."}, "notes": ["BoltzTraP2 interpolated the bands from 5853 irreducible k-points. The sums over the Fermi surface are at 300 K, without spin–orbit coupling. The plasma frequency is Drude's, unscreened. All electrons are taken to have one mean free path λ, which isn't calculated. Correlations that make electrons heavier are left out."], "structure": {"cell": {"a": 9.7, "b": 5.642, "c": 7.59, "beta": 101.94}, "sites": [["Ca", "8f", 0.149, 0.1335, 0.1485], ["Rh", "8f", 0.1263, 0.3649, 0.5029], ["As", "4e", 0, 0.6069, 0.25]], "relaxed_in": "r²SCAN", "starting_structure": "a calculated one from the Open Quantum Materials Database"}, "values": {"plasma_frequency_eV": 2.27, "rms_fermi_velocity_1e5_m_per_s": 4.64, "resistivity_times_mean_free_path_1e-16_ohm_m2": 48.5, "lowest_plasma_frequency_eV": 1.41, "highest_plasma_frequency_eV": 3.25, "resistivity_times_mean_free_path_along_best_axis_1e-16_ohm_m2": 27.3, "resistivity_times_mean_free_path_along_worst_axis_1e-16_ohm_m2": 89.8}, "ground_state": {"method": "r²SCAN", "program": "dft", "energy_above_hull_meV_per_atom": 56, "magnetic_order": "none"}, "notes_on_the_results": {"notes": ["The plasma frequency is 3.25 eV at 13° from c, 1.69 at 13° from the normal to the bc plane and 1.41 along b, with a root mean square of 2.27. On their own k-mesh, these sums have 0.19 states per eV and atom at the Fermi level.", "The resistivity times λ is 27.3 × 10⁻¹⁶ Ω m² at 11° from c, 71.3 at 11° from the normal to the bc plane and 89.8 along b, with a harmonic mean of 48.5."]}, "run_times": {"this_property": ["r²SCAN single point with band energies, 13 runs (10 atoms, 240 k-points): from 12 s (bands at 113 k-points) to 41 s (bands at 1,463 k-points) on 16 vCPUs (AMD EPYC), summing to 5.4 min.", "BoltzTraP2, band interpolation and Boltzmann transport, 4 runs (10 atoms, 5 bands): from 3 s (113 irreducible k-points) to 18 s (2,076 irreducible k-points) on 4 vCPUs (Intel Xeon), summing to 28 s.", "BoltzTraP2, band interpolation and Boltzmann transport (10 atoms, 5 bands, 5,853 irreducible k-points): 97 s on 32 vCPUs (Intel Xeon).", "Together these used 2.3 vCPU-hours."]}}